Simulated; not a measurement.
{"formula": "CaMgAu5", "space_group": "I-4m2", "property": "optical response and colour of a metal", "method": {"name": "r²SCAN", "program": "dft", "known_error": "In our tests on 21 metals, its reflectance near 633 nm missed the measured one by 4 percentage points in the median, but by 19 to 28 in copper, TiN and AuAl₂, and in an earlier test by 38 in VN."}, "notes": ["The spectrum is that of independent particles, without local fields or spin–orbit coupling. The free electrons' damping isn't calculated, but taken as 0.1 eV. The transitions between bands are smeared by 0.1 eV, and their lifetimes, which would smooth peaks and dips, are left out.", "A reflectance is a flat surface's at normal incidence, and the colour is that of its mirror reflection in daylight. They and ε are means over polarisations. The film is free-standing and has that mean ε, and the sunlight is AM1.5G. The sphere is far smaller than the wavelength, and a value for a range is a mean over photon energy.", "r²SCAN puts the filled d bands of Au too high, so any transitions from them begin too low, in a true metal by some tenths of an eV.", "The lowest plasmon is taken as the first energy at which ε₁ rises through zero with an ε₂ under 2, or under 5 if that zero is sharp."], "structure": {"cell": {"a": 7.115, "c": 5.367}, "sites": [["Ca", "2a", 0, 0, 0], ["Mg", "2c", 0, 0.5, 0.25], ["Au", "2d", 0, 0.5, 0.75], ["Au", "8g", 0.3021, 0.3021, 0]], "relaxed_in": "r²SCAN", "starting_structure": "a calculated one, made by putting other elements into a structure from the Materials Project or the Crystallography Open Database and relaxing it with the learned potential PET-OMat"}, "values": {"unscreened_plasma_energy_of_free_electrons_eV": 5.2, "least_unscreened_plasma_energy_over_polarisations_eV": 4.98, "polarisation_of_plasmon_and_onset": "none, as they are those of the mean ε", "lowest_plasmon_eV": null, "interband_onset_eV": null, "reflectance_percent": {"450 nm": 55, "550 nm": 72, "633 nm": 70, "650 nm": 70}, "permittivity_at_633_nm": {"ε1": -12, "ε2": 17}, "interband_ε2": {"0.5 eV": 65, "0.75 eV": 47, "1 eV": 37, "1.25 eV": 36, "1.5 eV": 24, "2 eV": 16, "3 eV": 6.6, "5 eV": 5.3}, "plasmonic_quality_−ε1/ε2_at_633_nm": 0.7, "colour_CIELAB": {"L*": 87, "a*": -4, "b*": 13, "C*": 14}, "sunlight_absorbed_by_an_opaque_piece_percent": 31, "daylight_through_a_10_nm_film_percent": 31, "width_of_hyperbolic_range_eV": 0.0, "absorption_of_a_small_sphere_in_water_um2_per_um3": {"400 to 700 nm": 26, "700 to 1350 nm": 4.1}, "mean_interband_ε2_from_800_to_2500_nm": 40}, "ground_state": {"method": "r²SCAN", "program": "dft", "energy_above_hull_meV_per_atom": 0, "magnetic_order": "none"}, "notes_on_the_results": {"notes": ["The free electrons' plasma energy is 5.20 eV (5.3 across c and 5.0 along c). The mean ε₁ first rises through zero at 7.75 eV, but with an ε₂ of 2.2 that is too damped to count as a plasmon. With such a loss a zero counts only if its width is under a fifth of its energy, and this one's width is 2.88 eV. The mean ε has no plasmon up to 23 eV.", "The mean ε₂ of the transitions between bands is already over 1 at 0.3 eV, the lowest energy that is looked at, so no onset is given.", "At 633 nm, by axis, ε is −17 + 13i across c and −1.3 + 24i along c. Depending on the polarisation, it reflects 76% across c and 58% along c, a contrast of 19 points by the unrounded values.", "The absorption of a small sphere of it in water has no strong, clear peak between 0.5 and 5 eV, but rises to 87 μm² per μm³ by 5 eV. The sphere's plasmon needs ε₁ near −3.5 and a small ε₂."]}, "run_times": {"this_property": ["r²SCAN single point with independent-particle optics (7 atoms, 8×8×8 k-mesh, 104 bands, k·p interpolation between the k-points): 79 s on 4 vCPUs (AMD EPYC)."]}}